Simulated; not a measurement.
{"material": "AlN with Si on 2.08% of the cation sites and C on 2.08% of the anion sites, stress-free", "series": ["Wurtzites with 1 Si on cation sites and 1 C on anion sites, in a cell of 48 formula units, stress-free: the host changes", "AlN with 1 X on cation sites and 1 C on anion sites, in a cell of 48 formula units, stress-free: the element X changes", "AlN with n Si on cation sites and n C on anion sites, in a cell of 48 formula units, stress-free: the number n changes"], "method": "Plane-wave PAW DFT in our DFT code, with static nuclei, in a neutral periodic cell of 48 formula units, Al47SiCN47. Structures were searched with the learned potential PET-MAD, which also proposed the steps, and relaxed on r²SCAN+rVV10's forces at the k-point (¼, ¼, ¼). Values in r²SCAN, PBEsol and LDA are each relaxed again in that functional, on its own lattice, and HSE06's are single points on the r²SCAN+rVV10 structures. Energies, gaps and charges are taken on four k-points that include Γ, after a search for lower electronic states, which also tries spin in the main method, and in the others if the gap is narrow. A gap is between the last filled and the first empty level there, a defect's included. The smooth cutoff is centred at 570 eV, or 510 eV in HSE06. The cell's size and c/a are free, and it keeps its hexagonal shape. The cations are in one fixed quasi-random arrangement. Coordinations are Hoppe's effective ones, with their weighted bond lengths. The dopants' and vacancies' sites aren't searched again in the reversed state, so it can differ in energy. Uniform reversal is a climbing elastic band on which the columns of atoms along c are held in step. The atoms are otherwise free. A barrier is its top over the starting state. That top wasn't tested for a second unstable direction, so a lower way may lie beside it. The polarisation is half the charge that a reversal moves along c, by Berry phases. Those phases, and the images' and the reversed state's energies, are at (¼, ¼, ¼). The steepest slope is the field along c at which the band's own path would run downhill throughout. Nothing is relaxed in a field, so it only estimates the intrinsic coercive field. Real films switch by nuclei and moving walls, at lower fields. The free path holds no atoms, and its barrier depends on the cell's size. It was searched with PET-MAD, on which its way between the saddles rests. The other methods have only the saddle that is highest in the main one.", "known_errors": ["The checks against measurements give mean differences, for r²SCAN+rVV10 unless another method is named. Our marks were set beforehand. A value's is in brackets, and changes between compositions or stresses have to be within 50% of their size, with 80% going the right way.", "The polarisation, against the remanent one of AlScN, AlBN, AlYN, AlGdN, GaScN and ZnMgO films: 7% off on 15 values (mark 10%); the changes are 37% off; 6 of 6 go the right way. This met our marks.", "The steepest slope of a uniform reversal's energy against its polarisation, in stress-free cells, against alloy films' coercive fields: 4.0 times as large on 9 values (mark 50%). This missed our marks. In clamped AlScN it's 6 times. Films switch by nuclei and moving walls.", "That slope's relative changes, against those of coercive fields: the changes are 39% off; 12 of 14 go the right way. This met our marks.", "Barriers have no measured values. Other dopants weren't checked, nor the effects of vacancies.", "VASP's r²SCAN+rVV10 differs by 1% on 6 barriers (of 228 meV per formula unit on average).", "In undoped crystals, on 24 barriers (of 409 meV per formula unit on average), the differences from the RPA are 3% for r²SCAN+rVV10, 4% for r²SCAN, 8% for PBEsol, 4% for LDA and 2% for HSE06.", "The free path is searched twice, the second time harder, and the lower sound one is kept. ", "Our DFT code warns that the Berry phases' mesh is coarse, but 2×2×4 k-points changed 7 polarisations by 0.2% at most.", "Another quasi-random arrangement of the dopants changed 12 uniform barriers by 4% on average, and 19 meV per formula unit at most."], "starting_state": {"r²SCAN+rVV10": {"a_A": 3.104, "c_A": 4.974, "c_over_a": 1.602, "mean_u": 0.3817, "least_and_most_buckling_of_a_column_A": [0.56, 0.65], "volume_per_cation_site_A3": 20.75, "by_element": {"Al": {"coordination": 4.0, "bond_A": 1.891, "bader_charge_e": 2.5}, "Si": {"coordination": 4.0, "bond_A": 1.799, "bader_charge_e": 3.08}, "N": {"coordination": 4.0, "bond_A": 1.888, "bader_charge_e": -2.5}, "C": {"coordination": 3.8, "bond_A": 1.88, "bader_charge_e": -3.05}}}, "gap_eV": {"r²SCAN+rVV10": 4.42, "HSE06": 5.11}}, "uniform_reversal": {"by the layered hexagonal structure": {"motion": "Each buckled layer flattens, and buckles the other way.", "barrier_meV_per_formula_unit": {"r²SCAN+rVV10": 235.9, "r²SCAN": 244.7, "PBEsol": 203.0, "LDA": 202.4, "HSE06": 233.5}, "polarisation_uC_per_cm2": {"r²SCAN+rVV10": 135.8, "r²SCAN": 135.6, "PBEsol": 134.7, "LDA": 136.9}, "steepest_slope_as_a_field_there_and_back_MV_per_cm": {"r²SCAN+rVV10": [32.0, 32.0], "r²SCAN": [32.9, 32.7], "PBEsol": [27.9, 28.0], "LDA": [28.5, 28.5]}, "reversed_state's_energy_meV_per_formula_unit": {"r²SCAN+rVV10": 0.0, "r²SCAN": 0.0, "PBEsol": 0.0, "LDA": 0.0}, "r²SCAN+rVV10": {"anions'_mean_travel_against_the_cations_A": 1.177, "effective_charge_of_an_anion_over_that_travel_e": -2.99, "images": {"charge_switched_uC_per_cm2": [0.0, 8.5, 21.4, 40.8, 68.5, 103.9, 136.4, 167.7, 203.1, 230.6, 250.2, 263.1, 271.6], "energy_meV_per_formula_unit": [0.0, 18.7, 70.7, 144.5, 211.7, 236.1, 231.4, 236.1, 211.8, 145.5, 71.0, 18.8, 0.0], "largest_force_left_eV_per_A": 0.08}}, "top": {"r²SCAN+rVV10": {"a_A": 3.266, "c_A": 4.235, "c_over_a": 1.297, "mean_u": 0.4741, "least_and_most_buckling_of_a_column_A": [0.1, 0.12], "volume_per_cation_site_A3": 19.55, "by_element": {"Al": {"coordination": 4.4, "bond_A": 1.931, "bader_charge_e": 2.52}, "Si": {"coordination": 3.9, "bond_A": 1.815, "bader_charge_e": 3.09}, "N": {"coordination": 4.4, "bond_A": 1.928, "bader_charge_e": -2.52}, "C": {"coordination": 4.5, "bond_A": 1.927, "bader_charge_e": -3.13}}}, "gap_eV": {"r²SCAN+rVV10": 3.86, "HSE06": 4.58}}}}, "lowest_free_path_found": {"search": "PET-MAD relaxed 10 paths, towards 1 reversed state. The one that was kept, by its r²SCAN+rVV10 top, began as the route by the layered hexagonal structure, taken by single columns. It has 24 high summits in PET-MAD, of which r²SCAN+rVV10 refined 1.", "barrier_meV_per_formula_unit": {"r²SCAN+rVV10": 90.1, "r²SCAN": 86.4, "PBEsol": 88.3, "LDA": 91.7, "HSE06": 87.2}, "r²SCAN+rVV10": {"barrier_eV_per_cell": 4.32, "barrier_over_the_lowest_uniform_one": 0.38, "columns_at_the_top": {"under a fifth of the way": 13, "on their way": 1, "over four fifths of the way": 10}}, "top": {"r²SCAN+rVV10": {"a_A": 3.112, "c_A": 5.047, "c_over_a": 1.622, "mean_u": 0.484, "least_and_most_buckling_of_a_column_A": [-0.63, 0.66], "volume_per_cation_site_A3": 21.17, "by_element": {"Al": {"coordination": 3.9, "bond_A": 1.886, "bader_charge_e": 2.5}, "Si": {"coordination": 4.0, "bond_A": 1.8, "bader_charge_e": 3.08}, "N": {"coordination": 3.9, "bond_A": 1.883, "bader_charge_e": -2.5}, "C": {"coordination": 3.8, "bond_A": 1.881, "bader_charge_e": -3.05}}}, "gap_eV": {"r²SCAN+rVV10": 4.21, "HSE06": 4.92}}}, "changes": {"from": "AlN, stress-free", "the barrier to uniform reversal by the layered hexagonal structure, in meV per formula unit": {"r²SCAN+rVV10": 9.7, "r²SCAN": 9.9, "PBEsol": 8.5, "LDA": 8.3, "HSE06": 9.9, "methods_agree_on_the_sign": "yes"}, "the barrier on the lowest free path found, in meV per formula unit": {"r²SCAN+rVV10": -4.9, "r²SCAN": -5.0, "PBEsol": -4.2, "LDA": -4.3, "HSE06": -4.8, "methods_agree_on_the_sign": "yes"}, "the polarisation that reverses by the layered hexagonal structure, in μC/cm²": {"r²SCAN+rVV10": 0.8, "r²SCAN": 0.9, "PBEsol": 0.9, "LDA": 0.9, "methods_agree_on_the_sign": "yes"}}, "r²SCAN+rVV10_structure_at_the_top_by_the_layered_hexagonal_structure": {"cell_A": [[9.797, 0.0, 0.0], [0.0, 11.312, 0.0], [0.0, 0.0, 8.47]], "fractional_positions": {"Al": "0.9992 0.9999 0.9788; 0.1657 0.2504 0.9783; 0.9994 0.1668 0.2272; 0.1669 0.4167 0.2272; 0.0004 0.0012 0.4752; 0.1656 0.2486 0.4758; 0.9997 0.1665 0.7268; 0.1661 0.4165 0.7267; 0.0002 0.5009 0.9774; 0.1666 0.7495 0.9793; 0.0001 0.6676 0.2288; 0.1691 0.9184 0.2217; 0.0007 0.5007 0.4764; 0.1699 0.7515 0.4746; 0.0006 0.6676 0.7250; 0.1643 0.9165 0.7317; 0.3348 0.9993 0.9698; 0.5004 0.2503 0.9791; 0.3327 0.1640 0.2215; 0.4995 0.4161 0.2281; 0.5001 0.2468 0.4748; 0.3322 0.1687 0.7318; 0.4998 0.4157 0.7257; 0.3331 0.4994 0.9767; 0.5001 0.7505 0.9730; 0.3349 0.6666 0.2258; 0.4992 0.9170 0.2324; 0.3332 0.4992 0.4772; 0.4984 0.7494 0.4805; 0.3327 0.6657 0.7280; 0.5012 0.9161 0.7198; 0.6661 0.9997 0.9733; 0.8333 0.2508 0.9768; 0.6674 0.1656 0.2259; 0.8335 0.4172 0.2271; 0.6668 0.0015 0.4802; 0.8334 0.2511 0.4771; 0.6672 0.1676 0.7279; 0.8338 0.4174 0.7268; 0.6666 0.4997 0.9775; 0.8338 0.7496 0.9776; 0.6654 0.6670 0.2259; 0.8322 0.9168 0.2262; 0.6661 0.4997 0.4763; 0.8323 0.7503 0.4762; 0.6672 0.6654 0.7279; 0.8343 0.9165 0.7276", "Si": "0.3331 0.0001 0.4847", "N": "0.0007 0.9998 0.2158; 0.1670 0.2495 0.2154; 0.9992 0.1671 0.4638; 0.1670 0.4154 0.4637; 0.0004 0.0000 0.7123; 0.1664 0.2501 0.7127; 0.0000 0.1663 0.9642; 0.1659 0.4162 0.9643; 0.0005 0.5008 0.2148; 0.1672 0.7514 0.2170; 0.0013 0.6685 0.4644; 0.1752 0.9235 0.4634; 0.0005 0.5008 0.7132; 0.1673 0.7515 0.7111; 0.0009 0.6671 0.9636; 0.1658 0.9162 0.9649; 0.3331 0.0002 0.2094; 0.4987 0.2488 0.2168; 0.3306 0.1570 0.4635; 0.4989 0.4146 0.4643; 0.3284 0.0026 0.7167; 0.4988 0.2488 0.7113; 0.3331 0.1678 0.9647; 0.5000 0.4159 0.9637; 0.3334 0.4995 0.2135; 0.5000 0.7499 0.2087; 0.3335 0.6647 0.4634; 0.3328 0.4990 0.7145; 0.5000 0.7463 0.7191; 0.3314 0.6659 0.9644; 0.4996 0.9170 0.9565; 0.6670 0.0000 0.2090; 0.8336 0.2505 0.2134; 0.6685 0.1675 0.4634; 0.8339 0.4175 0.4637; 0.6705 0.0018 0.7187; 0.8340 0.2509 0.7146; 0.6663 0.1684 0.9644; 0.8340 0.4175 0.9643; 0.6660 0.4994 0.2147; 0.8333 0.7497 0.2147; 0.6656 0.6664 0.4636; 0.8341 0.9172 0.4635; 0.6665 0.4989 0.7133; 0.8333 0.7499 0.7132; 0.6681 0.6657 0.9642; 0.8347 0.9159 0.9644", "C": "0.4911 0.9212 0.4712"}}, "run_times": ["one route's r²SCAN+rVV10 relaxations and elastic bands in our DFT code, with starts and steps from PET-MAD (96 atoms): 490 s on 8 vCPUs (AMD EPYC 9755).", "a search for paths with PET-MAD, and its r²SCAN+rVV10 saddles in our DFT code, 2 runs (96 atoms): 2,657 to 5,052 s each on 16 vCPUs (AMD EPYC 9755, Intel Xeon 6975P-C).", "r²SCAN+rVV10 single points in our DFT code, with a search for lower electronic states and Bader charges (96 atoms): 308 s on 8 vCPUs (AMD EPYC 9755).", "the phases, bands and saddle relaxed again in r²SCAN, in our DFT code, with steps from PET-MAD (96 atoms): 353 s on 8 vCPUs (AMD EPYC 9755).", "r²SCAN single points in our DFT code, with a search for lower electronic states (96 atoms): 86 s on 8 vCPUs (AMD EPYC 9755).", "the phases, bands and saddle relaxed again in PBEsol, in our DFT code, with steps from PET-MAD (96 atoms): 383 s on 8 vCPUs (Intel Xeon Platinum 8488C).", "PBEsol single points in our DFT code, with a search for lower electronic states (96 atoms): 48 s on 8 vCPUs (AMD EPYC 9755).", "the phases, bands and saddle relaxed again in LDA, in our DFT code, with steps from PET-MAD (96 atoms): 197 s on 8 vCPUs (AMD EPYC 9755).", "LDA single points in our DFT code, with a search for lower electronic states (96 atoms): 47 s on 8 vCPUs (AMD EPYC 9755).", "HSE06 single points in our DFT code, with a search for lower electronic states (96 atoms): 41 s on one H100.", "r²SCAN+rVV10 single points in our DFT code, with a search for lower electronic states and Berry phases (96 atoms): 151 s on 8 vCPUs (AMD EPYC 9755).", "r²SCAN single points in our DFT code, with a search for lower electronic states and Berry phases (96 atoms): 94 s on 8 vCPUs (AMD EPYC 9755).", "PBEsol single points in our DFT code, with a search for lower electronic states and Berry phases (96 atoms): 80 s on 8 vCPUs (AMD EPYC 9755).", "LDA single points in our DFT code, with a search for lower electronic states and Berry phases (96 atoms): 67 s on 8 vCPUs (AMD EPYC 9755)."]}